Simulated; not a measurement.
{"series": "dissociative adsorption, as the crystal changes (reaction: SiH₃CH₃(g) → SiH₂CH₃* + H*; face: (001)-2×1; cover of the other sites: none; strain: that of growth on Ge; at the two atoms of one dimer (bare Ge and bare Ge))", "what_changes": "the crystal", "about": "These values are gathered from the members' own records, and the series may have further members that aren't given here. A pair of members is compared in the methods that have both. The methods disagree on it if two put it in opposite orders, each by more than any stated margin, and it's otherwise too close to tell if one is within that margin. Signs are counted likewise. A percentage is null where the mean size is within the margin. Agreement between methods doesn't show that they're right.", "quantities": [{"quantity": "the barrier from the lowest earlier minimum on the surface to the saddle, in eV", "methods_and_checks": ["Plane-wave PAW DFT on slabs in the DFT code, with no zero-point terms. A learned potential proposed the structures, r²SCAN+rVV10 converged them, and any other method is a single point on those. This sort of step missed our check against measurements. Against 3 measured activation energies of hydrides' and HCl's sticking on Si(001) and Ge(001), with zero-point terms added and the lowest of our mechanisms for each, r²SCAN+rVV10 was off by 0.33 eV on average (98% of their mean size), and too low in each. On the same structures the error was 0.26 eV (77%) in HSE06-D3(BJ), 0.21 eV (62%) in rev-vdW-DF2, 0.19 eV (57%) in RPBE. An apparent activation energy of sticking is only a rough measure of the saddle's energy from the gas. RPBE has no dispersion term, so can put a state that dispersion binds, as it does a large adsorbed molecule, far too high. The methods' agreement is therefore also counted without it."], "members": [{"member": "Ge", "r²SCAN+rVV10": 0.6, "HSE06-D3(BJ)": 0.72, "rev-vdW-DF2": 0.69, "RPBE": 0.5}, {"member": "Ge₀.₈₇₅Sn₀.₁₂₅", "note": "Its own record lists a doubt.", "r²SCAN+rVV10": 0.72, "HSE06-D3(BJ)": 0.81, "rev-vdW-DF2": 0.82, "RPBE": 0.72}], "agreement": {"margin": 0.03, "all methods but RPBE": {"on_each_member's_sign": {"agree": 2, "disagree": 0}, "on_each_pair's_order": {"agree": 1, "disagree": 0}}, "all methods": {"on_each_member's_sign": {"agree": 2, "disagree": 0}, "on_each_pair's_order": {"agree": 1, "disagree": 0}}, "HSE06-D3(BJ) against r²SCAN+rVV10": {"on_each_member's_sign": {"agree": 2, "disagree": 0}, "on_each_pair's_order": {"agree": 1, "disagree": 0}, "mean_difference": 0.105, "mean_absolute_difference_as_percent_of_the_mean_size": 15.9, "mean_absolute_difference_in_changes_between_members_as_percent_of_their_mean_size": 25.0}, "rev-vdW-DF2 against r²SCAN+rVV10": {"on_each_member's_sign": {"agree": 2, "disagree": 0}, "on_each_pair's_order": {"agree": 1, "disagree": 0}, "mean_difference": 0.095, "mean_absolute_difference_as_percent_of_the_mean_size": 14.4, "mean_absolute_difference_in_changes_between_members_as_percent_of_their_mean_size": 8.3}, "RPBE against r²SCAN+rVV10": {"on_each_member's_sign": {"agree": 2, "disagree": 0}, "on_each_pair's_order": {"agree": 1, "disagree": 0}, "mean_difference": -0.05, "mean_absolute_difference_as_percent_of_the_mean_size": 7.6, "mean_absolute_difference_in_changes_between_members_as_percent_of_their_mean_size": 83.3}}}, {"quantity": "the largest rise on the whole way from the reactants to the products, any desorption included, in eV", "methods_and_checks": ["Plane-wave PAW DFT on slabs in the DFT code, with no zero-point terms. A learned potential proposed the structures, r²SCAN+rVV10 converged them, and any other method is a single point on those. This sort of step missed our check against measurements. Against 3 measured activation energies of hydrides' and HCl's sticking on Si(001) and Ge(001), with zero-point terms added and the lowest of our mechanisms for each, r²SCAN+rVV10 was off by 0.33 eV on average (98% of their mean size), and too low in each. On the same structures the error was 0.26 eV (77%) in HSE06-D3(BJ), 0.21 eV (62%) in rev-vdW-DF2, 0.19 eV (57%) in RPBE. An apparent activation energy of sticking is only a rough measure of the saddle's energy from the gas. RPBE has no dispersion term, so can put a state that dispersion binds, as it does a large adsorbed molecule, far too high. The methods' agreement is therefore also counted without it."], "members": [{"member": "Ge", "r²SCAN+rVV10": 0.6, "HSE06-D3(BJ)": 0.72, "rev-vdW-DF2": 0.69, "RPBE": 0.77}, {"member": "Ge₀.₈₇₅Sn₀.₁₂₅", "note": "Its own record lists a doubt.", "r²SCAN+rVV10": 0.72, "HSE06-D3(BJ)": 0.81, "rev-vdW-DF2": 0.82, "RPBE": 0.9}], "agreement": {"margin": 0.03, "all methods but RPBE": {"on_each_member's_sign": {"agree": 2, "disagree": 0}, "on_each_pair's_order": {"agree": 1, "disagree": 0}}, "all methods": {"on_each_member's_sign": {"agree": 2, "disagree": 0}, "on_each_pair's_order": {"agree": 1, "disagree": 0}}, "HSE06-D3(BJ) against r²SCAN+rVV10": {"on_each_member's_sign": {"agree": 2, "disagree": 0}, "on_each_pair's_order": {"agree": 1, "disagree": 0}, "mean_difference": 0.105, "mean_absolute_difference_as_percent_of_the_mean_size": 15.9, "mean_absolute_difference_in_changes_between_members_as_percent_of_their_mean_size": 25.0}, "rev-vdW-DF2 against r²SCAN+rVV10": {"on_each_member's_sign": {"agree": 2, "disagree": 0}, "on_each_pair's_order": {"agree": 1, "disagree": 0}, "mean_difference": 0.095, "mean_absolute_difference_as_percent_of_the_mean_size": 14.4, "mean_absolute_difference_in_changes_between_members_as_percent_of_their_mean_size": 8.3}, "RPBE against r²SCAN+rVV10": {"on_each_member's_sign": {"agree": 2, "disagree": 0}, "on_each_pair's_order": {"agree": 1, "disagree": 0}, "mean_difference": 0.175, "mean_absolute_difference_as_percent_of_the_mean_size": 26.5, "mean_absolute_difference_in_changes_between_members_as_percent_of_their_mean_size": 8.3}}}, {"quantity": "the saddle's energy from the gas, in eV", "methods_and_checks": ["Plane-wave PAW DFT on slabs in the DFT code, with no zero-point terms. A learned potential proposed the structures, r²SCAN+rVV10 converged them, and any other method is a single point on those. This sort of step missed our check against measurements. Against 3 measured activation energies of hydrides' and HCl's sticking on Si(001) and Ge(001), with zero-point terms added and the lowest of our mechanisms for each, r²SCAN+rVV10 was off by 0.33 eV on average (98% of their mean size), and too low in each. On the same structures the error was 0.26 eV (77%) in HSE06-D3(BJ), 0.21 eV (62%) in rev-vdW-DF2, 0.19 eV (57%) in RPBE. An apparent activation energy of sticking is only a rough measure of the saddle's energy from the gas. RPBE has no dispersion term, so can put a state that dispersion binds, as it does a large adsorbed molecule, far too high. The methods' agreement is therefore also counted without it."], "members": [{"member": "Ge", "r²SCAN+rVV10": 0.09, "HSE06-D3(BJ)": 0.08, "rev-vdW-DF2": 0.31, "RPBE": 0.77}, {"member": "Ge₀.₈₇₅Sn₀.₁₂₅", "note": "Its own record lists a doubt.", "r²SCAN+rVV10": 0.21, "HSE06-D3(BJ)": 0.19, "rev-vdW-DF2": 0.41, "RPBE": 0.9}], "agreement": {"margin": 0.03, "all methods but RPBE": {"on_each_member's_sign": {"agree": 2, "disagree": 0}, "on_each_pair's_order": {"agree": 1, "disagree": 0}}, "all methods": {"on_each_member's_sign": {"agree": 2, "disagree": 0}, "on_each_pair's_order": {"agree": 1, "disagree": 0}}, "HSE06-D3(BJ) against r²SCAN+rVV10": {"on_each_member's_sign": {"agree": 2, "disagree": 0}, "on_each_pair's_order": {"agree": 1, "disagree": 0}, "mean_difference": -0.015, "mean_absolute_difference_as_percent_of_the_mean_size": 10.0, "mean_absolute_difference_in_changes_between_members_as_percent_of_their_mean_size": 8.3}, "rev-vdW-DF2 against r²SCAN+rVV10": {"on_each_member's_sign": {"agree": 2, "disagree": 0}, "on_each_pair's_order": {"agree": 1, "disagree": 0}, "mean_difference": 0.21, "mean_absolute_difference_as_percent_of_the_mean_size": 140.0, "mean_absolute_difference_in_changes_between_members_as_percent_of_their_mean_size": 16.7}, "RPBE against r²SCAN+rVV10": {"on_each_member's_sign": {"agree": 2, "disagree": 0}, "on_each_pair's_order": {"agree": 1, "disagree": 0}, "mean_difference": 0.685, "mean_absolute_difference_as_percent_of_the_mean_size": 456.7, "mean_absolute_difference_in_changes_between_members_as_percent_of_their_mean_size": 8.3}}}, {"quantity": "the adsorption energy, in eV", "methods_and_checks": ["Plane-wave PAW DFT on slabs in the DFT code, with no zero-point terms. A learned potential proposed the structures, r²SCAN+rVV10 converged them, and any other method is a single point on those. This sort of step missed our check against measurements. Against 3 measured activation energies of hydrides' and HCl's sticking on Si(001) and Ge(001), with zero-point terms added and the lowest of our mechanisms for each, r²SCAN+rVV10 was off by 0.33 eV on average (98% of their mean size), and too low in each. On the same structures the error was 0.26 eV (77%) in HSE06-D3(BJ), 0.21 eV (62%) in rev-vdW-DF2, 0.19 eV (57%) in RPBE. An apparent activation energy of sticking is only a rough measure of the saddle's energy from the gas. RPBE has no dispersion term, so can put a state that dispersion binds, as it does a large adsorbed molecule, far too high. The methods' agreement is therefore also counted without it."], "members": [{"member": "Ge", "r²SCAN+rVV10": -0.5, "HSE06-D3(BJ)": -0.64, "rev-vdW-DF2": -0.38, "RPBE": 0.27}, {"member": "Ge₀.₈₇₅Sn₀.₁₂₅", "note": "Its own record lists a doubt.", "r²SCAN+rVV10": -0.51, "HSE06-D3(BJ)": -0.62, "rev-vdW-DF2": -0.4, "RPBE": 0.18}], "agreement": {"margin": 0.03, "all methods but RPBE": {"on_each_member's_sign": {"agree": 2, "disagree": 0}, "on_each_pair's_order": {"agree": 0, "disagree": 0, "too_close_to_tell": 1}}, "all methods": {"on_each_member's_sign": {"agree": 0, "disagree": 2}, "on_each_pair's_order": {"agree": 0, "disagree": 0, "too_close_to_tell": 1}}, "HSE06-D3(BJ) against r²SCAN+rVV10": {"on_each_member's_sign": {"agree": 2, "disagree": 0}, "on_each_pair's_order": {"agree": 0, "disagree": 0, "too_close_to_tell": 1}, "mean_difference": -0.125, "mean_absolute_difference_as_percent_of_the_mean_size": 24.8, "mean_absolute_difference_in_changes_between_members_as_percent_of_their_mean_size": null}, "rev-vdW-DF2 against r²SCAN+rVV10": {"on_each_member's_sign": {"agree": 2, "disagree": 0}, "on_each_pair's_order": {"agree": 0, "disagree": 0, "too_close_to_tell": 1}, "mean_difference": 0.115, "mean_absolute_difference_as_percent_of_the_mean_size": 22.8, "mean_absolute_difference_in_changes_between_members_as_percent_of_their_mean_size": null}, "RPBE against r²SCAN+rVV10": {"on_each_member's_sign": {"agree": 0, "disagree": 2}, "on_each_pair's_order": {"agree": 0, "disagree": 0, "too_close_to_tell": 1}, "mean_difference": 0.73, "mean_absolute_difference_as_percent_of_the_mean_size": 144.6, "mean_absolute_difference_in_changes_between_members_as_percent_of_their_mean_size": null}}}, {"quantity": "the reaction energy, in eV", "methods_and_checks": ["Plane-wave PAW DFT on slabs in the DFT code, with no zero-point terms. A learned potential proposed the structures, r²SCAN+rVV10 converged them, and any other method is a single point on those. This sort of step missed our check against measurements. Against 3 measured activation energies of hydrides' and HCl's sticking on Si(001) and Ge(001), with zero-point terms added and the lowest of our mechanisms for each, r²SCAN+rVV10 was off by 0.33 eV on average (98% of their mean size), and too low in each. On the same structures the error was 0.26 eV (77%) in HSE06-D3(BJ), 0.21 eV (62%) in rev-vdW-DF2, 0.19 eV (57%) in RPBE. An apparent activation energy of sticking is only a rough measure of the saddle's energy from the gas. RPBE has no dispersion term, so can put a state that dispersion binds, as it does a large adsorbed molecule, far too high. The methods' agreement is therefore also counted without it."], "members": [{"member": "Ge", "r²SCAN+rVV10": -1.61, "HSE06-D3(BJ)": -1.69, "rev-vdW-DF2": -1.23, "RPBE": -0.79}, {"member": "Ge₀.₈₇₅Sn₀.₁₂₅", "note": "Its own record lists a doubt.", "r²SCAN+rVV10": -1.64, "HSE06-D3(BJ)": -1.71, "rev-vdW-DF2": -1.23, "RPBE": -0.72}], "agreement": {"margin": 0.03, "all methods but RPBE": {"on_each_member's_sign": {"agree": 2, "disagree": 0}, "on_each_pair's_order": {"agree": 0, "disagree": 0, "too_close_to_tell": 1}}, "all methods": {"on_each_member's_sign": {"agree": 2, "disagree": 0}, "on_each_pair's_order": {"agree": 0, "disagree": 0, "too_close_to_tell": 1}}, "HSE06-D3(BJ) against r²SCAN+rVV10": {"on_each_member's_sign": {"agree": 2, "disagree": 0}, "on_each_pair's_order": {"agree": 0, "disagree": 0, "too_close_to_tell": 1}, "mean_difference": -0.075, "mean_absolute_difference_as_percent_of_the_mean_size": 4.6, "mean_absolute_difference_in_changes_between_members_as_percent_of_their_mean_size": null}, "rev-vdW-DF2 against r²SCAN+rVV10": {"on_each_member's_sign": {"agree": 2, "disagree": 0}, "on_each_pair's_order": {"agree": 0, "disagree": 0, "too_close_to_tell": 1}, "mean_difference": 0.395, "mean_absolute_difference_as_percent_of_the_mean_size": 24.3, "mean_absolute_difference_in_changes_between_members_as_percent_of_their_mean_size": null}, "RPBE against r²SCAN+rVV10": {"on_each_member's_sign": {"agree": 2, "disagree": 0}, "on_each_pair's_order": {"agree": 0, "disagree": 0, "too_close_to_tell": 1}, "mean_difference": 0.87, "mean_absolute_difference_as_percent_of_the_mean_size": 53.5, "mean_absolute_difference_in_changes_between_members_as_percent_of_their_mean_size": null}}}]}